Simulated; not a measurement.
{"formula": "Pt2Ag8Au", "space_group": "C2/m", "property": "plasma frequency and Fermi velocity", "method": {"name": "r²SCAN", "program": "The DFT code and BoltzTraP2 26.3.1", "known_error": "In our tests on 28 metals, its plasma frequencies missed the measured ones by 13% in the median and were mostly too high, most of all in the magnets Fe and FeSn, at 1.7 and 2.6 times the measured."}, "notes": ["BoltzTraP2 interpolated the bands from 7192 irreducible k-points. The sums over the Fermi surface are at 300 K, without spin–orbit coupling. The plasma frequency is Drude's, unscreened. All electrons are taken to have one mean free path λ, which isn't calculated. Correlations that make electrons heavier are left out."], "caution": "Some of these results are doubtful; see the notes after them.", "values": {"plasma_frequency_eV": 5.99, "rms_fermi_velocity_1e5_m_per_s": 8.69, "resistivity_times_mean_free_path_1e-16_ohm_m2": 12.7, "lowest_plasma_frequency_eV": 5.87, "highest_plasma_frequency_eV": 6.05, "resistivity_times_mean_free_path_along_best_axis_1e-16_ohm_m2": 12.1, "resistivity_times_mean_free_path_along_worst_axis_1e-16_ohm_m2": 13.0}, "structure": {"cell": {"a": 14.686, "b": 4.08, "c": 6.387, "beta": 104.61}, "sites": [["Pt", "4i", 0.2716, 0, 0.369], ["Ag", "4i", 0.0927, 0, 0.4583], ["Ag", "4i", 0.184, 0, 0.9105], ["Ag", "4i", 0.3626, 0, 0.8136], ["Ag", "4i", 0.4519, 0, 0.2721], ["Au", "2a", 0, 0, 0]], "relaxed_in": "r²SCAN", "starting_structure": "a calculated one from the Alexandria database"}, "ground_state": {"method": "r²SCAN", "program": "dft", "energy_above_hull_meV_per_atom": 24, "magnetic_order": "none"}, "notes_on_the_results": {"notes": ["The plasma frequency is 5.87 eV at 15° from c and 6.05 across that direction, with a root mean square of 5.99. On their own k-mesh, these sums have 0.31 states per eV and atom at the Fermi level.", "The resistivity times λ is 12.1 × 10⁻¹⁶ Ω m² along b, 12.9 at 23° from c and 13.0 at 13° from [101], with a harmonic mean of 12.7.", "These figures aren't quite converged: between the two densest k-meshes that were used, the lowest, the middle and the highest plasma frequency differ by 0.16, 0.17 and 0.22 eV, and their root mean square by 3%."]}, "run_times": {"this_property": ["r²SCAN single point with band energies, 20 runs (11 atoms, 240 k-points): from 11 s (bands at 121 k-points) to 47 s (bands at 857 k-points) on 16 vCPUs, summing to 9.1 min.", "BoltzTraP2, band interpolation and Boltzmann transport, 4 runs (11 atoms, 6 bands): from 13 s (121 irreducible k-points) to 46 s (2,570 irreducible k-points) on 4 vCPUs (AMD EPYC), summing to 90 s.", "BoltzTraP2, band interpolation and Boltzmann transport (11 atoms, 6 bands, 7,192 irreducible k-points): 2.6 min on 32 vCPUs (AMD EPYC).", "Together these used 3.9 vCPU-hours."]}}